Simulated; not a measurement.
{"formula": "MnGaSn", "space_group": "I4/mmm", "property": "surface energy and work function", "of": {"face": "(1 1 0)", "termination": "half a plane of Mn, with GaSn at 1.50 Å beneath it as cut"}, "method": {"name": "r²SCAN on a slab", "program": "dft", "known_error": "In our r²SCAN tests on four faces of Fe and Ni, work functions were 0.25 to 1.0 eV too low, and Fe's mean surface energy matched measurement; other magnets' are untested."}, "notes": ["The slab was started in the crystal's magnetic order, and no other was tried at the face.", "The surface stress is rough: in our test on one face of a metal, it went from 0.8 to 1.9 N/m with the mesh and the thickness.", "The moments are sizes, for each element's outermost atoms, however deep those lie. Each is within a sphere whose radius is about 0.4 of its atom's shortest bond, so a change in that bond at the face changes the value by that alone.", "The cut leaves half of one plane on each side, and a face that ends in a whole plane can have very different values.", "The cut breaks 10.6 Ga–Sn (3.02 Å), 10.6 Mn–Ga (2.69 Å), 10.6 Mn–Sn (2.84 Å) and 5.3 Mn–Mn (3.01 Å) bonds per nm², for the two new faces together.", "The slab is bare and stoichiometric. A learned potential (PET-OMat) chose its cut and starting positions, from which r²SCAN relaxed it. A reconstruction may have been missed, and no other thickness was tried.", "The values leave out spin–orbit coupling.", "The remaining notes are on the crystal's structure and ground state.", "r²SCAN puts grey tin, the reference for Sn, about 0.1 eV per atom too far below white tin, the metal (against the real difference in Mehl et al., arXiv:2010.07168). So a metal's formation energy can be about 0.1 eV too high for each Sn atom, as our fit to measured intermetallics also finds, with a wide scatter. That changes its energy above the hull only where elemental Sn is a competing phase.", "r²SCAN can give a metal moments that are too large, or that the real one lacks, and can choose the wrong order.", "r²SCAN's large moments on Mn made several metals' volumes over 5% too large in our tests."], "caution": "The crystal's structure or ground state is in some doubt; see the notes after the results.", "values": {"surface_energy_J_per_m2": 0.99, "work_function_eV": 3.8, "tensile_surface_stress_averaged_over_directions_N_per_m": 0.1, "outer_atoms_move_out_from_slab_middle_A": {"Mn": -0.21}, "moment_within_spheres_of_topmost_atoms_μB": {"Mn": 3.92}, "their_moment_within_spheres_in_the_crystal_μB": {"Mn": 3.63}}, "structure": {"cell": {"a": 4.257, "c": 12.514}, "sites": [["Mn", "4c", 0, 0.5, 0], ["Ga", "4e", 0, 0, 0.1315], ["Sn", "4e", 0, 0, 0.3495]], "relaxed_in": "r²SCAN", "starting_structure": "a calculated one from the Alexandria database", "slab": {"atoms": 48, "thickness_A": 12.0, "surface_cell": {"a": 6.02, "b": 12.51, "gamma": 90.0}}}, "ground_state": {"method": "r²SCAN", "program": "dft", "energy_above_hull_meV_per_atom": 77, "magnetic_order": "antiferromagnetic", "kind_of_order_is_decided_in_this_method": false}, "notes_on_the_results": {"notes": ["Another cut of this face gives 1.03 J/m², as the mean of its two sides.", "The remaining notes are on the crystal's structure and ground state.", "The magnetic order is undecided, since the lowest states are too close to rank with confidence."]}, "run_times": {"this_property": ["The learned potential PET-OMat, first guess at the structure, which DFT may not use (12 atoms): 9 s on 4 vCPUs (Intel Xeon).", "The learned potential PET-OMat, screening and relaxations of candidate slabs, 3 runs (at most 96 atoms): from 51 s (1 face) to 3.2 min (12 faces) on 16 vCPUs, summing to 5.3 min.", "r²SCAN relaxation in a fixed cell (12 atoms, 81 k-points, spin-polarised, cell with vacuum, 4 steps): 31 s on 4 vCPUs (Intel Xeon 6975P-C).", "r²SCAN single point, 2 runs (12 atoms, spin-polarised): 43 s (1,014 k-points) and 57 s (169 k-points, cell with vacuum) on 4 vCPUs (Intel Xeon).", "r²SCAN relaxation in a fixed cell, 4 runs (spin-polarised, cell with vacuum): from 2.2 min (48 atoms, 18 k-points, 5 steps) to 8.7 min (36 atoms, 27 k-points, 8 steps) on 16 vCPUs (Intel Xeon), summing to 19 min.", "r²SCAN single point, 7 runs (spin-polarised): from 28 s (12 atoms, 1,105 k-points) to 12 min (72 atoms, 35 k-points, cell with vacuum) on 16 vCPUs (Intel Xeon), summing to 30 min.", "Together these used 15 vCPU-hours.", "These runs were for 5 cuts of its faces together."]}}